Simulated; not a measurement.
{"formula": "Rb2NpCl8", "space_group": "P-1", "property": "band gap", "method": {"name": "HSE06, without phonons or spin–orbit coupling", "program": "dft", "known_error": "We have no test on such magnets, and in our tests on four magnetic dioxides of actinides HSE06 missed the measured gap by 0.3 eV on average."}, "notes": ["The least direct gap is taken within one spin.", "Spin–orbit coupling, which is left out, splits a partly filled f shell, and may change this gap markedly.", "Coordinates of k are in the reciprocal axes of the conventional cell.", "The remaining notes are on the crystal's structure and ground state.", "A partly filled 5f shell has several states in r²SCAN, and a calculation can end in one that is up to 0.1 eV per atom above the lowest, with another gap and another ranking of the magnetic orders. An order of the 5f electrons can distort a crystal far more here than it really does: in our tests it strained a cubic one by 3.5%.", "The ground state's moments on neptunium are the spins alone, without the orbital moments that spin–orbit coupling brings. The real moments on neptunium, and their order, may be quite different, or they may vanish.", "r²SCAN puts the filled 5f levels of neptunium too high and the empty ones too low, so the real gap may be much wider than r²SCAN's, as it was by 1.5 to 2 eV in our tests of three dioxides.", "r²SCAN+rVV10 can choose the wrong magnetic order, or give one to a crystal that really has none."], "caution": "The crystal's structure or ground state is in some doubt; see the notes after the results.", "values": {"band_gap_eV": 3.51, "gap_type": "indirect", "valence_top_at": "zone-boundary point k = (0.5, 0, 0)", "conduction_bottom_at": "zone-boundary point k = (0.5, 0, −0.5)", "least_direct_gap_eV": 3.57, "least_direct_gap_at": "zone-boundary point k = (0.5, 0, −0.5)", "band_gap_with_spin_orbit_eV": null}, "structure": {"cell": {"a": 6.281, "b": 7.068, "c": 8.486, "alpha": 110.12, "beta": 102.63, "gamma": 91.69}, "sites": [["Rb", "2i", 0.2393, 0.3823, 0.7398], ["Np", "1a", 0, 0, 0], ["Cl", "2i", 0.0449, 0.7983, 0.6826], ["Cl", "2i", 0.187, 0.7295, 0.108], ["Cl", "2i", 0.3649, 0.2284, 0.0785], ["Cl", "2i", 0.3968, 0.9364, 0.5506]], "relaxed_in": "r²SCAN+rVV10", "starting_structure": "a calculated one from the Alexandria database"}, "ground_state": {"method": "r²SCAN+rVV10", "program": "dft", "energy_above_hull_meV_per_atom": 29, "band_gap_eV": 1.76, "band_gap_with_spin_orbit_eV": 1.61, "magnetic_order": "ferromagnetic", "kind_of_order_is_decided_in_this_method": false}, "notes_on_the_results": {"notes": ["Both edges belong to the majority spin.", "HSE06 with spin–orbit coupling isn't set up here for magnets. The change that the coupling makes in r²SCAN+rVV10 would leave a gap of 3.36 eV, but what it does to this partly filled shell there needn't hold in HSE06.", "The remaining notes are on the crystal's structure and ground state.", "The crystal's relaxation began in space group C2/m with 11 atoms in the primitive cell, and didn't keep that symmetry.", "The magnetic order is undecided, since the lowest states are too close to rank with confidence."]}, "run_times": {"this_property": ["HSE06 single point with band energies, 2 runs (11 atoms, 30 k-points, bands at 7 k-points, spin-polarised): 4.3 to 4.7 min each on 16 vCPUs.", "PBEsol+U single point, 2 runs (11 atoms, 8 k-points, spin-polarised): 6 to 33 s each on 4 vCPUs (AMD EPYC).", "PBEsol+U search for the lowest filling of the orbitals (11 atoms, 8 k-points, spin-polarised, light settings): 24 s on 4 vCPUs (AMD EPYC).", "Together these used 2.5 vCPU-hours."]}}